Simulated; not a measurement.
{"formula": "PrBi2O4I", "space_group": "P4/mmm", "property": "Seebeck coefficient against doping and temperature", "of": {"carriers": "holes"}, "method": {"name": "Boltzmann equation at a constant relaxation time, on r²SCAN's bands with spin–orbit coupling", "program": "VASP 6.6.1 and BoltzTraP2 26.3.1", "known_error": "In our only tests with gaps over 1 eV in r²SCAN, on three oxides and TiCoSb, whose gaps reach 2.2 eV, it fell short of all 14 measured coefficients, typically by a third."}, "notes": ["The bands are VASP's, with its own PAW files, since our DFT code can't give spin–orbit coupling with the PAW files that we made to hold 4f in the core. So their gap without the coupling can differ from the ground state's.", "BoltzTraP2 interpolated the bands from 224 k-points that symmetry leaves distinct, and misses further points near the edges by about 1 meV.", "Each mass is that of one parabolic band with as many holes and the same conductivity or Seebeck coefficient.", "While one sign of carrier conducts, the coefficient depends on how the relaxation time changes with energy, and not on its length. The second set of values has scattering in proportion to the density of states, which in doped crystals missed measurements by more, nearly always falling short, and sometimes had the wrong sign.", "The highest power factor is sought among the dopings of 10¹⁷ to 10²¹ per cm³ that give the coefficient the carriers' own sign, and leave the Fermi level within 0.5 eV of the gap.", "Doping only moves the Fermi level in the static crystal's bands, which is crude at 10²¹ per cm³. Phonon drag and polarons are left out, and whether the crystal can be so doped or so heated isn't calculated.", "The remaining notes are on the crystal's structure and ground state.", "Pr is calculated as trivalent, with its 4f electrons held in the core, so their moment and levels are left out. Its PAW file is pslibrary's, regenerated with an added f projector that was set by agreement with VASP.", "Pr's filled 4f level can really lie above the anions' bands, and narrow the gap greatly.", "The gap in r²SCAN is typically 20 to 30% too narrow, by our tests.", "With spin–orbit coupling a gap in r²SCAN is usually too narrow, so it needn't be nearer the real one than the gap without.", "The ground state's values with spin–orbit coupling are our DFT code's without it, plus the changes that VASP finds in r²SCAN, since our DFT code can't add it with our PAW files that hold 4f electrons in the core."], "caution": "Some of these results are doubtful; see the notes after them.", "values": {"net_doping_per_cm3": [1e+18, 1e+19, 1e+20, 1e+21], "seebeck_coefficient_microvolt_per_K": {"300 K": [621, 423, 226, 60], "600 K": [691, 493, 296, 115], "900 K": [727, 538, 341, 154]}, "seebeck_coefficient_with_scattering_by_density_of_states_microvolt_per_K": {"300 K": [601, 402, 206, 34], "600 K": [661, 462, 265, 78], "900 K": [510, 501, 306, 118]}, "seebeck_coefficient_by_axis_microvolt_per_K": {"a": {"300 K": [621, 423, 225, 59], "600 K": [690, 492, 295, 113], "900 K": [726, 536, 338, 150]}, "c": {"300 K": [746, 551, 371, 195], "600 K": [905, 706, 506, 280], "900 K": [818, 714, 514, 294]}}, "conductivity_over_relaxation_time_1e18_per_ohm_m_s": {"300 K": [0.031, 0.31, 3.1, 24], "600 K": [0.027, 0.27, 2.6, 22], "900 K": [0.023, 0.23, 2.3, 20]}, "conductivity_over_relaxation_time_by_axis_1e18_per_ohm_m_s": {"a": {"300 K": [0.047, 0.47, 4.6, 36], "600 K": [0.04, 0.4, 3.9, 33], "900 K": [0.034, 0.34, 3.3, 29]}, "c": {"300 K": [0.00012, 0.0012, 0.012, 0.42], "600 K": [0.00045, 0.0045, 0.048, 0.9], "900 K": [0.001, 0.0098, 0.1, 1.4]}}, "fermi_level_below_the_valence_band_top_eV": {"300 K": [-0.13, -0.07, -0.01, 0.11], "600 K": [-0.31, -0.19, -0.07, 0.1], "900 K": [-0.51, -0.33, -0.15, 0.07]}, "conductivity_mass_in_electron_masses": {"300 K": [0.9, 0.9, 0.92, 1.2], "600 K": [1.1, 1.1, 1.1, 1.3], "900 K": [1.2, 1.2, 1.2, 1.4]}, "seebeck_mass_in_electron_masses": {"300 K": [2.7, 2.7, 2.6, 2.0], "600 K": [2.3, 2.3, 2.3, 2.1], "900 K": [2.2, 2.2, 2.2, 2.1]}, "highest_power_factor_over_relaxation_time_1e10_W_per_m_K2_s": {"300 K": 17, "600 K": 33, "900 K": 48}, "doping_at_that_power_factor_per_cm3": {"300 K": 2e+20, "600 K": 5e+20, "900 K": 8e+20}, "seebeck_coefficient_at_that_power_factor_microvolt_per_K": {"300 K": 171, "600 K": 167, "900 K": 171}}, "structure": {"cell": {"a": 3.993, "c": 9.766}, "sites": [["Pr", "1a", 0, 0, 0], ["Bi", "2h", 0.5, 0.5, 0.2598], ["O", "4i", 0, 0.5, 0.1519], ["I", "1b", 0, 0, 0.5]], "relaxed_in": "r²SCAN", "starting_structure": "a measured one from the Crystallography Open Database"}, "ground_state": {"method": "r²SCAN", "program": "our DFT code", "energy_above_hull_meV_per_atom": 0, "magnetic_order_without_4f_moments": "none"}, "notes_on_the_results": {"notes": ["The bands have a gap of 1.26 eV, against a gap of 1.60 eV without spin–orbit coupling. The 4f electrons of Pr are held in the core. That leaves out their moments, which would scatter the carriers, and their levels, which may lie in the gap and trap them.", "Within 0.3 eV of their top, the valence bands have maxima at X (2 valleys) and at Γ (one valley, 0.19 eV lower). Valleys with a barrier of under 15 meV between them count as one.", "At 900 K and light doping, the undoped crystal's own electrons and holes shrink the second set's values, which then hang on the gap.", "The undoped values hang on the gap, and the coefficient above all on the assumption that electrons and holes have the same relaxation time. At 900 K they hold only for a perfect crystal, since a real one's defects can outnumber so few carriers. At 300 and 600 K the gap is too wide for the sums to give them.", "The values without an axis are for grains of all orientations side by side. It can conduct under 5% as well along c as it does at best, so the coefficient there is of little use, and a few carriers of the other sign can set it.", "The remaining notes are on the crystal's structure and ground state.", "The ground state's band edges weren't searched for again with spin–orbit coupling, so its gap with that may be too wide."]}, "run_times": {"this_property": ["VASP, r²SCAN single point, 2 runs (8 atoms): 62 s (32 k-points, light settings) and 73 s (128 k-points) on 4 vCPUs.", "VASP, r²SCAN single point with band energies (8 atoms, 64 k-points, bands at 70 k-points): 5.8 min on 4 vCPUs (AMD EPYC).", "VASP, r²SCAN+SOC single point with band energies, 3 runs (8 atoms, 64 k-points): from 6.2 min (bands at 40 k-points) to 13 min (bands at 109 k-points) on 16 vCPUs (AMD EPYC), summing to 29 min.", "BoltzTraP2, band interpolation and Boltzmann transport (8 atoms, 6 bands, 224 irreducible k-points): 3 s on 4 vCPUs (Intel Xeon).", "BoltzTraP2, band interpolation and search for valleys (8 atoms, 6 bands, 224 irreducible k-points): 2 s on 4 vCPUs (Intel Xeon).", "Together these used 8.2 vCPU-hours."]}}